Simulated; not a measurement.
{"formula": "Ti5FeCo4", "space_group": "P4/mmm", "property": "orbital make-up of the electronic states", "method": {"name": "r²SCAN, with Löwdin's projections of the states", "program": "our DFT code", "known_error": "In our tests on 61 crystals, our DFT code and VASP agreed within 0.05 eV on a centre and 1 point on a share nine times in ten, but another choice of orbitals often changes a share by 10 to 60% of itself, and typically moves a centre by 0.1 eV, or by 0.3 for an early metal's d and 0.7 for a metal's p."}, "notes": ["Our DFT code projects the states on free atoms' orbitals, made orthogonal by Löwdin's method, and our own script averages over energy, so counts and shares are approximate.", "A shell's centre is the mean energy of the middle 80% of its filled states, over all its element's atoms, and its marks are the means around their 10% and 90% points. Its count includes its share of the bonds, so a formally empty shell has one too.", "Energies are from the Fermi level, and states are counted down to −12 eV, or −17 for Ti 3d. A shell may have gaps between its marks, so its centre is a mean and needn't be a level. Weight in a distant band can pull a mark far out, and the centre too.", "Densities of states are of both spins, and are converged to about 5%, except beside narrow peaks and in dips. Those at the Fermi level are averaged over about 0.1 eV, so beside a steep edge they take in its tail.", "The rest of the states lies in shells that aren't named, such as most elements' outer s, or in no orbital, as between the atoms. Most metals' empty p shells aren't projected on, so their neighbours' counts and shares take in part of that weight.", "The remaining notes are on the crystal's structure and ground state.", "r²SCAN puts the magnetic metals Cr, Fe and Co too low in energy beside many of their compounds, so one that has been made can seem unstable, most of all where that element is among its competing phases.", "r²SCAN can give a metal moments that are too large, or that the real one lacks, and can choose the wrong order."], "structure": {"cell": {"a": 2.987, "c": 14.921}, "sites": [["Ti", "1a", 0, 0, 0], ["Ti", "2g", 0, 0, 0.2006], ["Ti", "2g", 0, 0, 0.402], ["Fe", "1d", 0.5, 0.5, 0.5], ["Co", "2h", 0.5, 0.5, 0.0999], ["Co", "2h", 0.5, 0.5, 0.299]], "relaxed_in": "r²SCAN", "starting_structure": "a calculated one from the Alexandria database"}, "values": {"filled_shells": {"Ti 3d": {"electrons_per_atom": 2.9, "centre_eV": -2.33, "lower_mark_eV": -4.1, "upper_mark_eV": -0.6}, "Fe 3d": {"electrons_per_atom": 6.9, "centre_eV": -2.0, "lower_mark_eV": -3.4, "upper_mark_eV": -0.8}, "Co 3d": {"electrons_per_atom": 7.8, "centre_eV": -2.64, "lower_mark_eV": -4.0, "upper_mark_eV": -1.4}}, "states_at_the_fermi_level_per_eV_per_atom": 0.54, "mean_states_per_eV_per_atom_in_ranges_from_the_fermi_level": {"−1.5 to 0 eV": 0.76, "−0.3 to 0 eV": 0.49, "0 to 0.3 eV": 0.61, "0 to 1.5 eV": 1.28}, "shares_at_the_fermi_level_percent": {"Ti 3d": 61, "Co 3d": 14, "Fe 3d": 6, "the rest": 19}, "states_at_the_fermi_level_per_eV_per_atom_of_its_element": {"Ti 3d": 0.65, "Fe 3d": 0.33, "Co 3d": 0.19}}, "ground_state": {"method": "r²SCAN", "program": "our DFT code", "energy_above_hull_meV_per_atom": 3, "magnetic_order": "ferrimagnetic"}, "notes_on_the_results": {"notes": ["Within 1.5 eV of the Fermi level the density of states, per eV and atom and averaged over about 0.1 eV, is highest (2.51) at +1.20 eV. Within 1.5 eV of the Fermi level it is lowest (0.45) at −0.35 eV."]}, "run_times": {"this_property": ["Our DFT code, r²SCAN single point with density of states (10 atoms, 432 k-points, 2,420-point k-mesh for the density of states, spin-polarised): 46 s on 16 vCPUs (AMD EPYC)."]}}